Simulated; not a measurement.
{"formula": "TiFe6Ge", "space_group": "P4/mmm", "property": "optical response and colour of a metal", "method": {"name": "r²SCAN", "program": "dft", "known_error": "In our tests on 21 metals, its reflectance near 633 nm missed the measured one by 4 percentage points in the median, but by 19 to 28 in copper, TiN and AuAl₂, and in an earlier test by 38 in VN."}, "notes": ["The spectrum is that of independent particles, without local fields or spin–orbit coupling. The free electrons' damping isn't calculated, but taken as 0.1 eV. The transitions between bands are smeared by 0.1 eV, and their lifetimes, which would smooth peaks and dips, are left out.", "A reflectance is a flat surface's at normal incidence, and the colour is that of its mirror reflection in daylight. They and ε are means over polarisations. The film is free-standing and has that mean ε, and the sunlight is AM1.5G. The sphere is far smaller than the wavelength, and a value for a range is a mean over photon energy. The dip is the lowest clear local minimum from 390 to 750 nm, and its place is only rough.", "These are the figures of the magnetic order that is given, and can change much with that order. The plasma energy and colour can be far off if the moments are false.", "The lowest plasmon is taken as the first energy at which ε₁ rises through zero with an ε₂ under 2, or under 5 if that zero is sharp. The strongest peak of energy loss can lie far higher. Over 8 eV ε₁ often grazes zero, so the plasmon can be many eV wide, and another zero could have counted. Its energy hasn't been tested against measurement.", "The remaining notes are on the crystal's structure and ground state.", "r²SCAN puts the magnetic metals Cr, Fe and Co too low in energy beside many of their compounds, so one that has been made can seem unstable, most of all where that element is among its competing phases.", "r²SCAN can give a metal moments that are too large, or that the real one lacks, and can choose the wrong order."], "structure": {"cell": {"a": 4.131, "c": 5.777}, "sites": [["Ti", "1a", 0, 0, 0], ["Fe", "1b", 0, 0, 0.5], ["Fe", "1c", 0.5, 0.5, 0], ["Fe", "4i", 0, 0.5, 0.2515], ["Ge", "1d", 0.5, 0.5, 0.5]], "relaxed_in": "r²SCAN", "starting_structure": "a calculated one from the Open Quantum Materials Database"}, "values": {"unscreened_plasma_energy_of_free_electrons_eV": 4.02, "least_unscreened_plasma_energy_over_polarisations_eV": 3.38, "polarisation_of_plasmon_and_onset": "across c", "lowest_plasmon_eV": 16.78, "interband_onset_eV": null, "reflectance_percent": {"450 nm": 53, "550 nm": 50, "633 nm": 53, "650 nm": 55}, "permittivity_at_633_nm": {"ε1": -0.08, "ε2": 19}, "dip_in_reflectance": {"wavelength_nm": 550, "reflectance_percent": 50}, "interband_ε2": {"0.5 eV": 52, "0.75 eV": 59, "1 eV": 54, "1.25 eV": 28, "1.5 eV": 26, "2 eV": 19, "3 eV": 19, "5 eV": 8.1}, "plasmonic_quality_−ε1/ε2_at_633_nm": 0.0, "colour_CIELAB": {"L*": 77, "a*": 2, "b*": -1, "C*": 2}, "sunlight_absorbed_by_an_opaque_piece_percent": 41, "daylight_through_a_10_nm_film_percent": 23, "width_of_hyperbolic_range_eV": 0.0, "absorption_of_a_small_sphere_in_water_um2_per_um3": {"400 to 700 nm": 13, "700 to 1350 nm": 4.8}, "mean_interband_ε2_from_800_to_2500_nm": 43}, "ground_state": {"method": "r²SCAN", "program": "dft", "energy_above_hull_meV_per_atom": 96, "magnetic_order": "ferrimagnetic"}, "notes_on_the_results": {"notes": ["The free electrons' plasma energy is 4.02 eV (4.3 across c and 3.4 along c). The plasmon is given for light polarised across c, where the crystal conducts best. That polarisation's ε₁ first rises through zero at 1.99 eV, but with an ε₂ of 18 that is too damped to count as a plasmon. The lowest zero that is sharp, or has little loss, is the plasmon at 16.78 eV.", "Up to 8 eV, the mean ε₂ of the transitions between bands has a local peak of 62 at 0.8 eV. For light polarised across c, the ε₂ of the transitions between bands is already over 1 at 0.3 eV, the lowest energy that is looked at, so no onset is given. A clear window, in which it stays under 1 just above the plasmon, is looked for only where the plasmon lies under 5 eV.", "At 633 nm, by axis, ε is −0.59 + 18i across c and 0.94 + 21i along c.", "The absorption of a small sphere of it in water has no strong, clear peak between 0.5 and 5 eV, but rises to 66 μm² per μm³ by 5 eV. The sphere's plasmon needs ε₁ near −3.5 and a small ε₂.", "From 0.45 eV to 0.93 eV, ε₁ is negative for one polarisation and positive for another, and that is the widest of several such stretches. But to count as hyperbolic it has to be larger in size than ε₂ in both, and no such range is 0.05 eV wide. Within that stretch it comes nearest at 0.53 eV, where ε is −26 + 69i across c and 18 + 45i along c."]}, "run_times": {"this_property": ["r²SCAN single point with independent-particle optics (8 atoms, 864 k-points, 138 bands, k·p interpolation between the k-points, spin-polarised): 6.5 min on 4 vCPUs (Intel Xeon)."]}}